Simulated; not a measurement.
{"material": "amorphous Ta₀.₇Ti₀.₃O₂.₃₅ on 4H-SiC", "family": "amorphous insulators on GaN and silicon carbide", "design": {"channel": "4H-SiC", "host": "Ta", "guest": "Ti", "share": 0.3, "nitrogen": 0}, "what": "one cell of amorphous Ta₀.₇Ti₀.₃O₂.₃₅", "formula": "Ta20Ti9O68", "method": "Quenched from the melt with the learned potential PET-MAD, which also gave the vibrations, and relaxed with its cell in r²SCAN (our DFT code). The gap with vibrations is from one snapshot, so its difference from the gap at rest is noisy. A gap is at Γ. It passes over one filled level for every 20 anions, and up to as many empty ones that are spread over fewer than ten atoms. The optical permittivity is from r²SCAN in VASP.", "check_against_measurements": {"summary": "Barriers for holes were compared with 18 photoemission values from three groups, mostly of simple oxides on GaN. A change of insulator within one group's values was 0.63 eV off, against 1.03 eV for predicting no change, but among the metal oxides alone it was hardly better than predicting no change. Barriers for electrons failed the same check (1.6 eV off, no better than no change), and oxynitrides, the interface's own dipole and the other properties are unchecked.", "properties": {"barrier for holes": {"bar": "missed, with an error in a change of 0.63 eV, where 0.5 was allowed and predicting no change gives 1.03", "least_change_taken_as_resolved": "0.65 eV"}}, "failed": {"barrier for electrons": "an error in a change of 1.63 eV, against a bar of 0.50 and 1.60 for predicting no change"}}, "known_limit": "Against 12 measured cases on GaN and SiC, ten of this method's conduction edges were within about 0.8 eV, as often high as low. MgO's was about 3 eV too low, and that of an oxide of Al and Ti 1.5 eV too high. So a change in the barrier for electrons between insulators was no better than predicting none.", "caveats": ["By our own rule, a cell is partly crystallised if its cations' strongest Bragg peak is over half a perfect crystal's. Glassy ones have 0.15 to 0.4 of it, and some lie between.", "The hybrid's gaps of these glasses can miss those of real films by about 2 eV either way. Silica's is 9.9 eV against a measured 8.9 (Afanas'ev and Stesmans, 2000), and MgO's barriers on GaN are 2.3 eV for holes and 0.1 for electrons, against a measured 1.2 and 2.8 (Supardan and colleagues, 2019)."], "quench_ps": 14.1, "partly_crystallised": false, "density_g_cm3": 5.82, "optical_permittivity_zz": 4.142, "gap_ev": {"r2scan": 3.723, "hse06": 4.795, "dielectric_dependent_pbe0": 5.479, "dielectric_dependent_pbe0_with_vibrations": 5.437}, "cations": {"Ta": {"anions_around": 5.55, "median_bond_angstrom": 1.956}, "Ti": {"anions_around": 5.0, "median_bond_angstrom": 1.879}}, "largest_force_left_ev_angstrom": 0.041, "structure_from_learned_potential": {"lattice_angstrom": [[11.384, 0.0, 0.0], [0.0, 11.384, 0.0], [0.0, 0.0, 11.384]], "sites_fractional": [["O", 0.3262, 0.348, 0.6352], ["O", 0.5026, 0.0847, 0.3516], ["O", 0.1251, 0.5339, 0.3932], ["O", 0.0603, 0.8468, 0.7193], ["Ta", 0.8008, 0.0304, 0.4355], ["O", 0.5454, 0.7278, 0.3718], ["O", 0.1367, 0.1795, 0.2581], ["Ta", 0.2155, 0.5635, 0.2471], ["Ta", 0.0984, 0.8528, 0.8821], ["O", 0.7923, 0.2194, 0.1861], ["O", 0.4449, 0.1306, 0.5756], ["Ta", 0.0208, 0.1608, 0.9409], ["O", 0.5129, 0.6026, 0.6602], ["O", 0.5356, 0.8118, 0.5908], ["O", 0.3333, 0.3197, 0.0089], ["Ta", 0.4091, 0.2246, 0.7056], ["O", 0.4955, 0.4111, 0.1566], ["O", 0.9069, 0.4944, 0.014], ["Ta", 0.1127, 0.1404, 0.4191], ["O", 0.5659, 0.3124, 0.5873], ["O", 0.1178, 0.4738, 0.8942], ["O", 0.7097, 0.6267, 0.9538], ["Ti", 0.6689, 0.3198, 0.1731], ["O", 0.6819, 0.9531, 0.7485], ["Ti", 0.7979, 0.5874, 0.089], ["Ta", 0.4676, 0.4338, 0.3237], ["O", 0.0901, 0.0697, 0.5829], ["O", 0.217, 0.399, 0.2071], ["Ta", 0.2167, 0.2534, 0.1296], ["O", 0.7323, 0.7083, 0.1969], ["O", 0.5821, 0.3079, 0.3369], ["O", 0.8907, 0.9424, 0.122], ["O", 0.2778, 0.1605, 0.7819], ["Ta", 0.766, 0.068, 0.1124], ["Ta", 0.2297, 0.4328, 0.5252], ["Ti", 0.0443, 0.4137, 0.7759], ["O", 0.1668, 0.5958, 0.0954], ["O", 0.8695, 0.1409, 0.9944], ["Ta", 0.4633, 0.0407, 0.1902], ["O", 0.6473, 0.0291, 0.5348], ["O", 0.0681, 0.275, 0.0513], ["Ti", 0.6038, 0.4682, 0.6021], ["Ti", 0.5856, 0.9515, 0.8694], ["Ta", 0.3208, 0.0423, 0.9008], ["Ti", 0.0246, 0.9313, 0.5937], ["O", 0.0949, 0.935, 0.2723], ["O", 0.3448, 0.3649, 0.3981], ["O", 0.942, 0.7525, 0.3243], ["O", 0.7436, 0.186, 0.44], ["O", 0.0235, 0.9988, 0.8876], ["O", 0.5312, 0.5241, 0.4521], ["O", 0.5494, 0.7899, 0.8576], ["O", 0.1979, 0.1114, 0.9959], ["O", 0.7343, 0.4651, 0.1769], ["O", 0.1681, 0.726, 0.2927], ["Ti", 0.0439, 0.6934, 0.4229], ["Ta", 0.6007, 0.6339, 0.8308], ["O", 0.0156, 0.2542, 0.8081], ["O", 0.3757, 0.5766, 0.2724], ["Ti", 0.0383, 0.5826, 0.995], ["O", 0.2605, 0.896, 0.857], ["O", 0.0322, 0.7003, 0.8864], ["O", 0.9433, 0.6838, 0.1071], ["O", 0.7338, 0.8497, 0.4452], ["O", 0.3541, 0.1649, 0.1795], ["O", 0.6835, 0.5032, 0.7439], ["O", 0.3364, 0.7942, 0.4616], ["O", 0.4706, 0.0628, 0.8111], ["O", 0.1378, 0.2902, 0.4753], ["O", 0.4271, 0.0009, 0.0195], ["O", 0.1001, 0.8345, 0.4831], ["O", 0.2447, 0.0368, 0.4222], ["O", 0.5634, 0.8954, 0.1891], ["O", 0.9128, 0.5012, 0.7543], ["O", 0.9529, 0.0861, 0.3982], ["O", 0.345, 0.9185, 0.2374], ["Ta", 0.5741, 0.1722, 0.4705], ["Ta", 0.9996, 0.8365, 0.1772], ["O", 0.4891, 0.3095, 0.8251], ["O", 0.7372, 0.7222, 0.6947], ["O", 0.7502, 0.9859, 0.2783], ["Ta", 0.4537, 0.6863, 0.5079], ["O", 0.8647, 0.9546, 0.5788], ["Ta", 0.4824, 0.3824, 0.9783], ["Ta", 0.8294, 0.5914, 0.6466], ["O", 0.1095, 0.8435, 0.052], ["Ta", 0.2398, 0.8852, 0.3536], ["O", 0.3182, 0.5735, 0.5287], ["O", 0.6855, 0.991, 0.9862], ["O", 0.7475, 0.5048, 0.5332], ["O", 0.4908, 0.5382, 0.914], ["Ta", 0.6598, 0.8148, 0.291], ["O", 0.9483, 0.6504, 0.5504], ["O", 0.6024, 0.1271, 0.1446], ["O", 0.1187, 0.4594, 0.6422], ["Ti", 0.6785, 0.8727, 0.6087], ["O", 0.6302, 0.3172, 0.0127]]}, "structure_after_r2scan": {"lattice_angstrom": [[11.641, -0.118, -0.118], [-0.118, 11.019, -0.019], [-0.118, -0.019, 11.43]], "sites_fractional": [["O", 0.3505, 0.3484, 0.6115], ["O", 0.5083, 0.0779, 0.3435], ["O", 0.1258, 0.5106, 0.3995], ["O", 0.0481, 0.8345, 0.7238], ["Ta", 0.8019, 0.0289, 0.4277], ["O", 0.5385, 0.7301, 0.3733], ["O", 0.1272, 0.1853, 0.2789], ["Ta", 0.2203, 0.5387, 0.2616], ["Ta", 0.1067, 0.8593, 0.881], ["O", 0.7878, 0.2287, 0.1784], ["O", 0.4594, 0.1232, 0.5663], ["Ta", 0.9972, 0.156, 0.9404], ["O", 0.5062, 0.5984, 0.668], ["O", 0.5614, 0.8073, 0.596], ["O", 0.3707, 0.2491, 0.9765], ["Ta", 0.4297, 0.2226, 0.6947], ["O", 0.4881, 0.3972, 0.1464], ["O", 0.8951, 0.4961, 0.0245], ["Ta", 0.1128, 0.1342, 0.4422], ["O", 0.5827, 0.3089, 0.5833], ["O", 0.1043, 0.4594, 0.9233], ["O", 0.696, 0.628, 0.9551], ["Ti", 0.6604, 0.3215, 0.1719], ["O", 0.6738, 0.9624, 0.7581], ["Ti", 0.7872, 0.5958, 0.0836], ["Ta", 0.462, 0.4437, 0.3139], ["O", 0.0871, 0.0612, 0.5973], ["O", 0.2291, 0.391, 0.1622], ["Ta", 0.1926, 0.2278, 0.1402], ["O", 0.735, 0.712, 0.2035], ["O", 0.5722, 0.3123, 0.3346], ["O", 0.9028, 0.9744, 0.1273], ["O", 0.2895, 0.1719, 0.7631], ["Ta", 0.7598, 0.0734, 0.107], ["Ta", 0.2341, 0.4388, 0.5384], ["Ti", 0.0489, 0.4174, 0.7867], ["O", 0.1227, 0.5932, 0.1425], ["O", 0.8422, 0.1437, 0.9747], ["Ta", 0.4606, 0.0332, 0.182], ["O", 0.6621, 0.037, 0.5356], ["O", 0.038, 0.2492, 0.0736], ["Ti", 0.6049, 0.4721, 0.602], ["Ti", 0.5727, 0.9547, 0.8747], ["Ta", 0.3245, 0.0837, 0.9062], ["Ti", 0.0166, 0.918, 0.5964], ["O", 0.107, 0.921, 0.2727], ["O", 0.3224, 0.3936, 0.3714], ["O", 0.9661, 0.7323, 0.3035], ["O", 0.7458, 0.1877, 0.4171], ["O", 0.0059, 0.9921, 0.8875], ["O", 0.5199, 0.5225, 0.4556], ["O", 0.5382, 0.7881, 0.8535], ["O", 0.1812, 0.1211, 0.9884], ["O", 0.7168, 0.4736, 0.1764], ["O", 0.2009, 0.7069, 0.3289], ["Ti", 0.0526, 0.6807, 0.419], ["Ta", 0.5805, 0.6267, 0.8345], ["O", 0.0097, 0.2544, 0.8095], ["O", 0.3791, 0.5793, 0.2467], ["Ti", 0.0296, 0.5829, 0.0105], ["O", 0.2536, 0.9289, 0.8572], ["O", 0.0766, 0.6909, 0.8969], ["O", 0.9236, 0.7104, 0.0769], ["O", 0.7353, 0.8529, 0.4379], ["O", 0.3332, 0.1426, 0.1766], ["O", 0.6884, 0.5239, 0.742], ["O", 0.3505, 0.8172, 0.4857], ["O", 0.4754, 0.0796, 0.811], ["O", 0.142, 0.2872, 0.4991], ["O", 0.4323, 0.0003, 0.0091], ["O", 0.0987, 0.8293, 0.4862], ["O", 0.2439, 0.0401, 0.432], ["O", 0.5543, 0.8876, 0.1829], ["O", 0.922, 0.5051, 0.7534], ["O", 0.9576, 0.0722, 0.4042], ["O", 0.3477, 0.9098, 0.2464], ["Ta", 0.5819, 0.1719, 0.4605], ["Ta", 0.9977, 0.847, 0.1675], ["O", 0.5065, 0.3296, 0.8042], ["O", 0.7783, 0.7452, 0.683], ["O", 0.7459, 0.9847, 0.2685], ["Ta", 0.4584, 0.6977, 0.5151], ["O", 0.8616, 0.9564, 0.5811], ["Ta", 0.4895, 0.3665, 0.9718], ["Ta", 0.8356, 0.5954, 0.6441], ["O", 0.1078, 0.8592, 0.0521], ["Ta", 0.2472, 0.8796, 0.3627], ["O", 0.3175, 0.5863, 0.5288], ["O", 0.6753, 0.9772, 0.993], ["O", 0.7403, 0.5135, 0.5318], ["O", 0.4758, 0.5351, 0.9206], ["Ta", 0.654, 0.8161, 0.2902], ["O", 0.9527, 0.6365, 0.5394], ["O", 0.5961, 0.1319, 0.1417], ["O", 0.1467, 0.4654, 0.6696], ["Ti", 0.6988, 0.8853, 0.622], ["O", 0.6367, 0.319, 0.0043]]}, "run_times": ["r²SCAN and HSE06 on the channel's crystal in our DFT code (8 atoms): 8 s on 16 vCPUs (Intel Xeon).", "melt, quench and vibrations of the glass with PET-MAD, 6 runs (97 atoms): 1,392 to 2,177 s each on 4 vCPUs (AMD EPYC).", "r²SCAN relaxation of the glass in our DFT code, 6 runs (97 atoms): 193 to 1,051 s each on 16 vCPUs (AMD EPYC, Intel Xeon).", "levels of the glass in our DFT code, once with HSE06 and twice with dielectric-dependent PBE0, 6 runs (97 atoms): 262 to 552 s each on 16 vCPUs (AMD EPYC, Intel Xeon).", "melt and quench of the insulator on the channel with PET-MAD, 10 runs (274 atoms): 732 to 4,322 s each on 16 vCPUs (AMD EPYC, Intel Xeon).", "r²SCAN relaxation of the stack in our DFT code, 10 runs (370 atoms): 212 to 464 s each on 16 vCPUs (AMD EPYC)."]}